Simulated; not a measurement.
{"formula": "C14H14BrNO5", "space_group": "P2_1", "property": "orbital make-up of the electronic states", "method": {"name": "r²SCAN+rVV10, with Löwdin's projections of the states", "program": "our DFT code", "known_error": "In our tests on 61 crystals, our DFT code and VASP agreed within 0.05 eV on a centre and 1 point on a share nine times in ten, but another choice of orbitals often changes a share by 10 to 60% of itself, and typically moves a centre by 0.1 eV, or by 0.3 for an early metal's d and 0.7 for a metal's p."}, "notes": ["Our DFT code projects the states on free atoms' orbitals, made orthogonal by Löwdin's method, and our own script averages over energy, so counts and shares are approximate.", "A shell's centre is the mean energy of the middle 80% of its filled states, over all its element's atoms, and its marks are the means around their 10% and 90% points. Its count includes its share of the bonds, so a formally empty shell has one too.", "What a shell has below the lowest energy that is counted, as in the 2s bands of N, O and F, is left out, so its count can be short.", "Energies are from the valence-band top, and states are counted down to −12 eV. A shell may have gaps between its marks, so its centre is a mean and needn't be a level. Weight in a distant band can pull a mark far out, and the centre too.", "The shares of the highest filled and the lowest empty state are means over any states that are degenerate with them. Those within 0.3 eV can differ, since a flatter band nearby can outweigh that state.", "The rest of the states lies in shells that aren't named, such as most elements' outer s, or in no orbital, as between the atoms.", "These states are calculated without spin–orbit coupling, which would split Br 4p.", "The remaining notes are on the crystal's structure and ground state.", "In a crystal of molecules, the gap in r²SCAN+rVV10 was typically 35 to 45% narrower than by G₀W₀ in our tests."], "values": {"filled_shells": {"C 2p": {"electrons_per_atom": 2.7, "centre_eV": -4.78, "lower_mark_eV": -9.1, "upper_mark_eV": -1.2}, "H 1s": {"electrons_per_atom": 0.7, "centre_eV": -5.16, "lower_mark_eV": -9.3, "upper_mark_eV": -2.5}, "O 2p": {"electrons_per_atom": 4.4, "centre_eV": -3.61, "lower_mark_eV": -8.0, "upper_mark_eV": -0.8}, "N 2p": {"electrons_per_atom": 1.9, "centre_eV": -7.7, "lower_mark_eV": -8.8, "upper_mark_eV": -6.0}, "Br 4p": {"electrons_per_atom": 5.0, "centre_eV": -2.03, "lower_mark_eV": -5.1, "upper_mark_eV": -0.5}}, "shares_within_0.3_eV_of_the_valence_band_top_percent": {"C 2p": 64, "Br 4p": 27, "O 2p": 8, "H 1s": 1, "the rest": 1}, "shares_within_0.3_eV_of_the_conduction_band_bottom_percent": {"O 2p": 53, "N 2p": 38, "C 2p": 3, "H 1s": 3, "the rest": 3}, "shares_of_the_highest_filled_state_percent": {"C 2p": 59, "Br 4p": 31, "O 2p": 8, "H 1s": 1, "the rest": 1}, "shares_of_the_lowest_empty_state_percent": {"O 2p": 53, "N 2p": 39, "C 2p": 3, "H 1s": 2, "the rest": 3}}, "structure": {"cell": {"a": 9.293, "b": 6.436, "c": 11.969, "beta": 106.62}, "sites": [["C", "2a", 0.0706, 0, 0.2244], ["C", "2a", 0.0971, 0.1301, 0.3353], ["C", "2a", 0.097, 0.5075, 0.8486], ["C", "2a", 0.1186, 0.7805, 0.2721], ["C", "2a", 0.1143, 0.7897, 0.3988], ["C", "2a", 0.1465, 0.7278, 0.8883], ["C", "2a", 0.1734, 0.0702, 0.1517], ["C", "2a", 0.2005, 0.4083, 0.7868], ["C", "2a", 0.2252, 0.4961, 0.687], ["C", "2a", 0.2703, 0.2208, 0.8282], ["C", "2a", 0.3092, 0.3916, 0.6258], ["C", "2a", 0.334, 0.1169, 0.2142], ["C", "2a", 0.3575, 0.1163, 0.7694], ["C", "2a", 0.3727, 0.2018, 0.6675], ["H", "2a", 0.0128, 0.7232, 0.4124], ["H", "2a", 0.045, 0.6608, 0.2223], ["H", "2a", 0.0648, 0.8079, 0.9221], ["H", "2a", 0.1016, 0.4171, 0.9269], ["H", "2a", 0.1746, 0.8208, 0.8218], ["H", "2a", 0.1761, 0.6449, 0.6539], ["H", "2a", 0.213, 0.7195, 0.4587], ["H", "2a", 0.2321, 0.7454, 0.2687], ["H", "2a", 0.2568, 0.1559, 0.9082], ["H", "2a", 0.322, 0.4547, 0.5455], ["H", "2a", 0.3459, 0.2862, 0.215], ["H", "2a", 0.369, 0.0625, 0.3042], ["H", "2a", 0.4071, 0.0528, 0.1657], ["H", "2a", 0.4122, -0.0279, 0.8037], ["O", "2a", 0.0957, 0.3175, 0.3412], ["O", "2a", 0.1185, 0.0085, 0.4291], ["O", "2a", 0.1256, 0.0842, 0.0462], ["O", "2a", 0.2768, 0.6255, 0.0771], ["O", "2a", 0.3998, 0.8013, 0.9804], ["N", "2a", 0.286, 0.7171, 0.9898], ["Br", "2a", 0.4828, 0.0522, 0.582]], "relaxed_in": "r²SCAN+rVV10", "starting_structure": "a measured one from the Crystallography Open Database"}, "ground_state": {"method": "r²SCAN+rVV10", "program": "our DFT code", "energy_above_hull_meV_per_atom": 340, "magnetic_order": "none"}, "notes_on_the_results": {"notes": ["The remaining notes are on the crystal's structure and ground state.", "Its volume ends 8% smaller than in the measured structure from which it began. The calculation leaves out thermal and zero-point expansion."]}, "run_times": {"this_property": ["Our DFT code, r²SCAN+rVV10 single point with density of states (70 atoms, 36 k-points, 315-point k-mesh for the density of states): 2.3 min on 16 vCPUs (AMD EPYC)."]}}